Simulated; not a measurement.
{"formula": "C14H20N2O4", "space_group": "C2/c", "property": "Bader charges", "method": {"name": "r²SCAN+rVV10, with Bader's analysis of the density", "program": "our DFT code", "known_error": "In our tests on over 100 crystals, our DFT code's and VASP's mean charges of an element differed by 0.01 e in the median, and by about 0.3 e at most, in perchlorates, where our DFT code's match a calculation with all the electrons."}, "notes": ["Sites are numbered by element in the order of the structure's list, and are given only where an element's atoms differ by 0.05 e or more.", "A Bader charge is not an oxidation state: in a salt it's usually smaller, and in an alloy it also counts how the atoms share the space.", "Our own script averages the atoms' charges, and gives any maximum of the density on a bond between two like atoms of a non-metal or metalloid to those atoms.", "The remaining notes are on the crystal's structure and ground state.", "In a crystal of molecules, the gap in r²SCAN+rVV10 was typically 35 to 45% narrower than by G₀W₀ in our tests."], "caution": "The crystal's structure or ground state is in some doubt; see the notes after the results.", "values": {"mean_charges_e": {"C": 0.39, "H": 0.11, "O": -1.22, "N": -1.31}, "charges_of_unlike_sites_e": {"C1": 0.38, "C2": 0.93, "C3": 0.56, "C4": -0.05, "C5": -0.02, "C6": 0.99, "C7": -0.08, "H1": 0.51, "H2": 0.06, "H3": 0.05, "H4": 0.07, "H5": 0.05, "H6": 0.04, "H7": 0.12, "H8": 0.06, "H9": 0.04, "H10": 0.06}, "mean_basin_volumes_Å3": {"C": 8.6, "H": 5.6, "O": 17.0, "N": 12.2}}, "structure": {"cell": {"a": 12.816, "b": 8.856, "c": 11.617, "beta": 99.97}, "sites": [["C", "8f", 0.0582, 0.2144, 0.2815], ["C", "8f", 0.1119, 0.2304, 0.9419], ["C", "8f", 0.1195, 0.0417, 0.7879], ["C", "8f", 0.1232, 0.3901, 0.985], ["C", "8f", 0.1327, 0.191, 0.8269], ["C", "8f", 0.1597, 0.302, 0.7436], ["C", "8f", 0.1777, 0.2474, 0.6248], ["H", "8f", 0.063, 0.0523, 0.4211], ["H", "8f", 0.0702, 0.3089, 0.3426], ["H", "8f", 0.0629, 0.4603, 0.9322], ["H", "8f", 0.1104, 0.2288, 0.2176], ["H", "8f", 0.1147, 0.3949, 0.0766], ["H", "8f", 0.103, 0.2079, 0.5735], ["H", "8f", 0.1359, 0.0135, 0.7021], ["H", "8f", 0.1991, 0.4375, 0.9732], ["H", "8f", 0.2067, 0.3418, 0.5796], ["H", "8f", 0.2339, 0.1539, 0.6312], ["O", "8f", 0.0835, 0.132, 0.0071], ["O", "8f", 0.166, 0.4387, 0.7642], ["N", "8f", 0.086, 0.0741, 0.343]], "relaxed_in": "r²SCAN+rVV10", "starting_structure": "a measured one from the Crystallography Open Database"}, "ground_state": {"method": "r²SCAN+rVV10", "program": "our DFT code", "energy_above_hull_meV_per_atom": 166, "magnetic_order": "none"}, "notes_on_the_results": {"notes": ["The remaining notes are on the crystal's structure and ground state.", "Its volume ends 9% smaller and its cell's a ends 7% shorter than in the measured structure from which it began. The calculation leaves out thermal and zero-point expansion."]}, "run_times": {"this_property": ["Our DFT code, r²SCAN+rVV10 single point with Bader charges (80 atoms, 72 k-points): 38 s on 16 vCPUs (AMD EPYC)."]}}